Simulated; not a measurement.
{"formula": "SrCuZn2Al", "space_group": "Imm2", "property": "optical response and colour of a metal", "method": {"name": "r²SCAN", "program": "dft", "known_error": "In our tests on 21 metals, its reflectance near 633 nm missed the measured one by 4 percentage points in the median, but by 19 to 28 in copper, TiN and AuAl₂, and in an earlier test by 38 in VN."}, "notes": ["The spectrum is that of independent particles, without local fields or spin–orbit coupling. The free electrons' damping isn't calculated, but taken as 0.1 eV. The transitions between bands are smeared by 0.1 eV, and their lifetimes, which would smooth peaks and dips, are left out.", "A reflectance is a flat surface's at normal incidence, and the colour is that of its mirror reflection in daylight. They and ε are means over polarisations. The film is free-standing and has that mean ε, and the sunlight is AM1.5G. The sphere is far smaller than the wavelength, and a value for a range is a mean over photon energy.", "r²SCAN puts the filled d bands of Cu too high, so any transitions from them begin too low, in a true metal by some tenths of an eV.", "The lowest plasmon is taken as the first energy at which ε₁ rises through zero with an ε₂ under 2, or under 5 if that zero is sharp. The strongest peak of energy loss can lie far higher. Over 8 eV ε₁ often grazes zero, so the plasmon can be many eV wide, and another zero could have counted. Its energy hasn't been tested against measurement."], "values": {"unscreened_plasma_energy_of_free_electrons_eV": 5.94, "least_unscreened_plasma_energy_over_polarisations_eV": 5.17, "polarisation_of_plasmon_and_onset": "along a", "lowest_plasmon_eV": 12.12, "interband_onset_eV": null, "reflectance_percent": {"450 nm": 63, "550 nm": 69, "633 nm": 73, "650 nm": 73}, "permittivity_at_633_nm": {"ε1": -15, "ε2": 14}, "interband_ε2": {"0.5 eV": 48, "0.75 eV": 25, "1 eV": 33, "1.25 eV": 28, "1.5 eV": 29, "2 eV": 13, "3 eV": 6.9, "5 eV": 4.4}, "plasmonic_quality_−ε1/ε2_at_633_nm": 1.0, "colour_CIELAB": {"L*": 87, "a*": -2, "b*": 6, "C*": 6}, "sunlight_absorbed_by_an_opaque_piece_percent": 29, "daylight_through_a_10_nm_film_percent": 30, "width_of_hyperbolic_range_eV": 0.0, "absorption_of_a_small_sphere_in_water_um2_per_um3": {"400 to 700 nm": 25, "700 to 1350 nm": 3.9}, "mean_interband_ε2_from_800_to_2500_nm": 30}, "structure": {"cell": {"a": 4.246, "b": 4.282, "c": 10.776}, "sites": [["Sr", "2a", 0, 0, 0], ["Cu", "2a", 0, 0, 0.3763], ["Zn", "2a", 0, 0, 0.6146], ["Zn", "2b", 0, 0.5, 0.2544], ["Al", "2b", 0, 0.5, 0.7551]], "relaxed_in": "r²SCAN", "starting_structure": "a calculated one from the Alexandria database"}, "ground_state": {"method": "r²SCAN", "program": "dft", "energy_above_hull_meV_per_atom": 71, "magnetic_order": "none"}, "notes_on_the_results": {"notes": ["The free electrons' plasma energy is 5.94 eV (6.3 along a, 6.3 along b and 5.2 along c). The plasmon is given for light polarised along a, where the crystal conducts best. With the transitions between bands, the lowest plasmon lies at 12.12 eV, where that polarisation's ε₁ rises through zero and ε₂, with the free electrons' part, is 0.58.", "Up to 8 eV, the mean ε₂ of the transitions between bands has a local peak of 8.6 at 3.7 eV. For light polarised along a, the ε₂ of the transitions between bands is already over 1 at 0.3 eV, the lowest energy that is looked at, so no onset is given. A clear window, in which it stays under 1 just above the plasmon, is looked for only where the plasmon lies under 5 eV.", "At 633 nm, depending on the polarisation, it reflects 73% along a, 70% along b and 74% along c, a contrast of 4 points.", "The absorption of a small sphere of it in water has no strong, clear peak between 0.5 and 5 eV, but rises to 126 μm² per μm³ by 5 eV. The sphere's plasmon needs ε₁ near −3.5 and a small ε₂.", "From 3.28 eV to 3.63 eV, ε₁ is negative for one polarisation and positive for another, and that is the widest of several such stretches. But to count as hyperbolic it has to be larger in size than ε₂ in both, and no such range is 0.05 eV wide. Within that stretch it comes nearest at 3.44 eV, where ε is −2.7 + 7.3i along a, −3.3 + 6.8i along b and 2.1 + 6.8i along c."]}, "run_times": {"this_property": ["r²SCAN single point with independent-particle optics (5 atoms, 576 k-points, 64 bands, k·p interpolation between the k-points): 57 s on 4 vCPUs (AMD EPYC)."]}}